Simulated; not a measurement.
{"formula": "Co", "space_group": "P6_3/mmc", "property": "magnetocrystalline anisotropy and orbital moments", "method": {"name": "r²SCAN with spin–orbit coupling, in the projected form, by second variation, summed by tetrahedra", "program": "dft", "known_error": "On 20 ferromagnetic metals in our tests, given their measured structures and orders, it had the measured easy direction for 16 and the anisotropy constant within a factor of two for 10, but another order can reverse its sign. r²SCAN has no unique form for spins that can tilt. On 60 random magnets with small cells, in the DFT code but with smearing, older PAW data and coarser k-meshes, the spin–orbit part in its multicollinear form, which we trust less, differed from the projected form's by a median of 21%, and had the other sign for 6. In the projected form, second variation came within 10% of self-consistent runs for 56 of the 58 of those that had both."}, "notes": ["The anisotropy is for 0 K, and includes the dipolar energy. We haven't tested the orbital moments against measurements.", "An element's sites are numbered as they come in the structure.", "The remaining notes are on the crystal's structure and ground state.", "A crystal with this formula and space group has been made, but this one began from another, predicted structure, and needn't have the same arrangement of atoms.", "r²SCAN can give a metal moments that are too large, or that the real one lacks, and can choose the wrong order."], "structure": {"cell": {"a": 2.472, "c": 8.072}, "sites": [["Co", "2a", 0, 0, 0], ["Co", "2c", "1/3", "2/3", 0.25]], "relaxed_in": "r²SCAN", "starting_structure": "a calculated one from the Alexandria database"}, "values": {"anisotropy_constant_MJ_per_m3": -0.23, "anisotropy_energy_meV_per_magnetic_atom": -0.016, "easy_plane_at_right_angles_to": "c", "direction_is_clear_of_the_k_point_error": true, "field_that_turns_it_out_of_the_plane_T": 0.3, "spin_magnetisation_T": 1.97, "orbital_moments_μB": {"spins along c": {"Co1": 0.081, "Co2": 0.077}, "spins along a": {"Co1": 0.077, "Co2": 0.081}}}, "measured": ["Measured on Co (hcp, P63/mmc): magnetic anisotropy constant 0.45 MJ/m³ (290 K).", "Measured on Co (hexagonal, P63/mmc): magnetic anisotropy constant 0.412 MJ/m³ (298 K).", "Measured on Co (hexagonal, P63/mmc): magnetic anisotropy constant 0.41 MJ/m³ (298 K, K1).", "Measured on Co (hcp, P63/mmc): saturation magnetisation 1.787 T (298 K).", "Measured on Co (hcp, P63/mmc): saturation magnetisation 1.82 T.", "Measured on Co (hcp, P63/mmc): saturation magnetisation 1.817 T."], "ground_state": {"method": "r²SCAN", "program": "dft", "energy_above_hull_meV_per_atom": 23, "magnetic_order": "ferromagnetic"}, "notes_on_the_results": {"notes": ["Spin–orbit coupling is added to the collinear state by second variation. In r²SCAN the spin moments within atomic spheres are Co1 1.90, Co2 1.95 μB.", "The spins lie in the plane at right angles to c. Along c they cost 0.0156 meV per magnetic atom more, so K = −0.234 MJ/m³, to within about 0.072 from the k-points and how they are summed.", "In meV per magnetic atom, the energy along a less that along c is made of −0.0061 from spin–orbit coupling in second variation with smearing, −0.0095 from removing the smearing and +0.0000 from the dipolar fields between the atoms (without a sample's shape). Half the change in each element's spin–orbit energy is Co −0.0069. That would add up to the first part if second order were exact.", "Orbital moments are means over a site's atoms, projected on orthogonalised (Löwdin) atomic orbitals, in second variation, and positive where parallel to the atom's spin.", "As a magnet it has no easy axis, and so no magnetic hardness.", "The dipolar part is summed over the spin density of the run without spin–orbit coupling. It leaves out each atom's field on itself, taking an atom to be all the points that lie nearest to it.", "In its projected form, r²SCAN sees the spin density only along the direction that is being tested, so a tilt of the spins away from that direction has no exchange field.", "The finest k-mesh has 30,375 points. The directions' energies are summed on it by tetrahedra, which have no smearing but converge more slowly with the k-mesh. The density, the spin and orbital moments and the elements' shares have a Gaussian smearing of 0.1 eV. The PAW data and the cutoff, of 561 eV, are the defaults of the DFT code.", "The remaining notes are on the crystal's structure and ground state.", "The crystal lies 23 meV per atom above another structure of this formula, one from the Materials Project in space group Im-3m."]}, "run_times": {"this_property": ["r²SCAN single point (4 atoms, 1,125 k-points, spin-polarised): 6 s on 4 vCPUs (Intel Xeon).", "NumPy and SciPy, dipolar sum over the spin density: 1 s on 4 vCPUs (Intel Xeon).", "r²SCAN single point with force-theorem magnetic anisotropy, continued from the converged state, 2 runs (4 atoms, 1,125 k-points, spin-polarised): 44 s (9,000-point k-mesh for the non-self-consistent bands) and 81 s (30,375-point k-mesh for the non-self-consistent bands) on 4 vCPUs (Intel Xeon).", "Together these used 8.8 vCPU-minutes."]}}